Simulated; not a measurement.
{"formula": "Li6Mn5Fe(BO3)6", "space_group": "Pm", "property": "orbital make-up of the electronic states", "method": {"name": "r²SCAN+U (U = 1.7 eV on Mn and 2.5 eV on Fe), with Löwdin's projections of the states", "program": "our DFT code", "known_error": "In our tests on eleven compounds of Cr to Ni, VASP's U, which acts on other orbitals than our DFT code's, gave the d states 1 to 9 points more of the valence edge, in one made the lowest empty state another band's, and moved the d states' centre up by up to 0.4 eV and the anion's p down by up to 0.6 in the five where those were compared, while another choice of orbitals often changes a share by 10 to 60% of itself."}, "notes": ["Our DFT code projects the states on free atoms' orbitals, made orthogonal by Löwdin's method, and our own script averages over energy, so counts and shares are approximate.", "A shell's centre is the mean energy of the middle 80% of its filled states, over all its element's atoms, and its marks are the means around their 10% and 90% points. Its count includes its share of the bonds, so a formally empty shell has one too.", "What a shell has below the lowest energy that is counted, as in the 2s bands of N, O and F, is left out, so its count can be short.", "Energies are from the valence-band top, and states are counted down to −12 eV. A shell may have gaps between its marks, so its centre is a mean and needn't be a level. Weight in a distant band can pull a mark far out, and the centre too.", "The U lowers the filled states of the shell that it acts on and raises the empty ones, so these figures depend on its size.", "The shares of the highest filled and the lowest empty state are means over any states that are degenerate with them. Those within 0.3 eV can differ, since a flatter band nearby can outweigh that state.", "The remaining notes are on the crystal's structure and ground state.", "In our tests on oxides, the gap in r²SCAN with a U missed measured ones by 0.5 eV on average, and was about as often too wide as too narrow.", "r²SCAN+U can choose the wrong magnetic order, or give one to a crystal that really has none."], "caution": "Some of these results are doubtful; see the notes after them.", "values": {"filled_shells": {"Mn 3d": {"electrons_per_atom": 5.2, "centre_eV": -2.8, "lower_mark_eV": -5.4, "upper_mark_eV": -0.9}, "Fe 3d": {"electrons_per_atom": 6.2, "centre_eV": -3.39, "lower_mark_eV": -6.1, "upper_mark_eV": -0.3}, "B 2p": {"electrons_per_atom": 1.1, "centre_eV": -6.04, "lower_mark_eV": -7.0, "upper_mark_eV": -3.8}, "O 2p": {"electrons_per_atom": 5.1, "centre_eV": -4.39, "lower_mark_eV": -7.2, "upper_mark_eV": -1.9}}, "shares_within_0.3_eV_of_the_valence_band_top_percent": {"Fe 3d": 83, "O 2p": 12, "Mn 3d": 3, "B 2p": 1, "the rest": 2}, "shares_within_0.3_eV_of_the_conduction_band_bottom_percent": {"Fe 3d": 47, "O 2p": 4, "Mn 3d": 2, "B 2p": 1, "the rest": 46}, "shares_of_the_highest_filled_state_percent": {"Fe 3d": 82, "O 2p": 13, "Mn 3d": 4, "B 2p": 1, "the rest": 1}, "shares_of_the_lowest_empty_state_percent": {"Fe 3d": 16, "Mn 3d": 3, "O 2p": 1, "B 2p": 1, "the rest": 79}}, "structure": {"cell": {"a": 8.134, "b": 6.262, "c": 8.162, "beta": 119.93}, "sites": [["Li", "2c", 0, 0.2516, 0], ["Li", "2c", 0.2663, 0.2533, 0.6853], ["Li", "2c", 0.5827, 0.251, 0.2666], ["Mn", "1a", 0.2953, 0, 0.3551], ["Mn", "1a", 0.6431, 0, 0.9731], ["Mn", "1a", 0.9158, 0, 0.6264], ["Mn", "1b", 0.2953, 0.5, 0.3565], ["Mn", "1b", 0.6438, 0.5, 0.9736], ["Fe", "1b", 0.9016, 0.5, 0.6154], ["B", "1a", 0.2847, 0, 0.9852], ["B", "1b", 0.2784, 0.5, 0.9823], ["B", "2c", 0.6188, 0.251, 0.6511], ["B", "2c", 0.9512, 0.251, 0.3194], ["O", "1a", 0.1668, 0, 0.062], ["O", "1a", 0.2086, 0, 0.7913], ["O", "1a", 0.4795, 0, 0.1028], ["O", "1b", 0.1663, 0.5, 0.0654], ["O", "1b", 0.1966, 0.5, 0.7878], ["O", "1b", 0.4744, 0.5, 0.0964], ["O", "2c", 0.1461, 0.2495, 0.409], ["O", "2c", 0.5077, 0.2507, 0.4567], ["O", "2c", 0.5351, 0.2504, 0.7623], ["O", "2c", 0.8144, 0.2518, 0.7342], ["O", "2c", 0.8455, 0.25, 0.1249], ["O", "2c", 0.861, 0.2523, 0.4246]], "relaxed_in": "r²SCAN+U (U = 1.7 eV on Mn and 2.5 eV on Fe)", "starting_structure": "a calculated one from the Materials Project"}, "ground_state": {"method": "r²SCAN+U", "program": "our DFT code", "energy_above_hull_meV_per_atom": 2, "magnetic_order": "antiferromagnetic"}, "notes_on_the_results": {"notes": ["The rest of the states lies in shells that aren't named, such as most elements' outer s, or in no orbital, as between the atoms. At the conduction-band bottom it is so large that the named shells are a poor description. Most metals' empty p shells aren't projected on, so their neighbours' counts and shares take in part of that weight.", "The remaining notes are on the crystal's structure and ground state.", "The lowest calculated mixture of competing phases rests on the fitted energy of Fe, with which that metal's compounds are usually off by 0.1 eV for each of its atoms, and seldom by over 0.3. Alloys and other metal-rich compounds of Fe are left out in r²SCAN+U, and one of them might lower the mixture.", "The electrons with a U may settle in several states, and this is the lowest that a search found in this cell."]}, "run_times": {"this_property": ["Our DFT code, r²SCAN+U single point with density of states (72 atoms, 36 k-points, 252-point k-mesh for the density of states, spin-polarised): 19 min on 16 vCPUs (Intel Xeon)."]}}